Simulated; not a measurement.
{"formula": "Ge", "space_group": "Fd-3m", "property": "barrier to an atom's migration", "of": {"atom": "Ge", "mechanism": "interstitial", "path": "the easiest"}, "method": {"name": "r²SCAN in a supercell, on paths from nudged elastic bands in the learned potential PET-MAD", "program": "The DFT code, with UPET 0.3.1 and ASE 3.30 for the paths", "known_error": "For insulators' own interstitials we have compared only four barriers with measurements, and plain r²SCAN was 0.2 to 0.4 eV too low for F in three fluorites, and 0.06 for Ag in AgBr."}, "notes": ["The barrier is the least energy, above the lowest form of one isolated interstitial, at which the hops that were found join into an endless path. The energy to make the interstitial, its binding to other defects, and zero-point motion are left out.", "The supercell has 54 atoms and repeats every 12.0 Å, with the crystal's lattice held. The supercell is neutral, but its interstitial may pass charge to the crystal's bands, and a real one may be charged.", "The potential's own values, the hops' lengths and the size corrections come from structures that the learned potential PET-MAD relaxed and DFT didn't. The potential was trained on r²SCAN.", "Each energy has its own size correction, for the strain between the defect and its periodic copies, which the potential finds in a cell of 324 atoms.", "For such a defect a potential can be much farther from DFT than for a simple ion in a salt.", "The search follows a limited number of forms and hops, and can miss a lower path.", "Fixed settings of the search for hops, unless a run says otherwise: BFGS relaxes the defect's forms to 0.015 eV/Å or for 150 steps, whichever comes first. A band starts with 5 to 9 images between its ends, and has springs of 1 eV/Å² and the improved tangent. FIRE moves it to 0.3 eV/Å or for 25 steps, and then, with its top image climbing and looser limits for the others, to 0.04 eV/Å or for 80 steps. A band that passes a resting place is split there. A top image that hasn't settled is then moved on its own, by BFGS. A hop is given up if its ends relax to other places, if over 0.12 eV/Å is left on its top image, or if an atom jumps over 2.2 Å between images. In a larger cell BFGS relaxes each form and saddle to 0.01 eV/Å or for 110 steps, with a saddle kept from moving along its band. Any band still running 120 minutes into the search is stopped, and so is any relaxation at 180 minutes.", "Fixed settings of DFT's correction of a hop: it takes up to 10 quasi-Newton steps, which start from the potential's force constants and move no atom over 0.2 Å. They end once the next is predicted to change the energy by under 0.02 eV, or 0.06 after the last that is allowed, and that change is added. A saddle whose first forces reach 0.15 eV/Å (rms) is also tested by a step off it."], "caution": "The crystal's structure or ground state is in some doubt; see the notes after the results.", "structure": {"origin_choice": 2, "cell": {"a": 5.673}, "sites": [["Ge", "8a", 0.125, 0.125, 0.125]], "relaxed_in": "r²SCAN", "starting_structure": "a measured one from the Crystallography Open Database"}, "values": {"barrier_eV": 0.19, "path_crosses_the_crystal": "in all three directions", "hops_calculated_in_DFT": [{"between": "two like interstitial sites", "atoms_move_by_Å": [2.46, 2.45], "saddle_above_the_lowest_form_eV": 0.19}], "neighbours_of_the_atom_that_moves_farthest": {"at_the_limiting_saddle": "7 Ge at 2.44 to 2.82 Å", "nearest_other_atom_there": "Ge at 3.17 Å"}, "size_correction_in_the_barrier_eV": -0.09, "by_the_learned_potential_alone": {"barrier_eV": 0.37, "energies_along_the_limiting_hop_without_size_correction_eV": [0.0, 0.06, 0.37, 0.46, 0.43, 0.45, 0.35, 0.07, 0.0], "limiting_hop_bows_by_Å": 0.2}}, "ground_state": {"method": "r²SCAN", "program": "dft", "energy_above_hull_meV_per_atom": 0, "magnetic_order": "none"}, "notes_on_the_results": {"notes": ["As the potential relaxes it, without DFT, the interstitial is at (0.12, 0.12, 0.62), with 10 Ge at 2.59 to 2.92 Å.", "With the interstitial at rest the supercell has a filled level that is no lower than the bottom of the crystal's conduction band, so the interstitial itself is probably charged.", "The supercell's net moment is 0.0 μB with the interstitial at rest, and 0.7 at the saddle. Each was started from one pattern of spins, and other states of the spins or orbitals, which weren't searched, could shift the barrier.", "On the potential's interstitial and saddle, r²SCAN found forces of 0.10 eV/Å (rms). Relaxing them in r²SCAN moved atoms by up to 0.22 Å. That took 1 step for the interstitial and 10 steps for the saddle.", "In the supercell the potential has 0.46 eV for the saddle that limits its own easiest path, and on the same structures, with no atom moved, a second potential, PET-OMat, has 0.49 eV.", "The remaining notes are on the crystal's structure and ground state.", "In r²SCAN, a gap as narrow as this crystal's is often half the real one, or less."]}, "run_times": {"this_property": ["The learned potential PET-MAD, relaxations and nudged elastic bands for an interstitial's hops (55 atoms, at least 2 paths, minima and saddles relaxed again with 325 atoms): 70 s on 16 vCPUs (AMD EPYC).", "The learned potential PET-MAD, finite-difference Hessian to precondition DFT's steps, 2 runs (55 atoms): 40 to 42 s each on 4 vCPUs.", "r²SCAN single point, 2 runs (55 atoms, 4 k-points, spin-polarised): 2.6 to 2.9 min each on 4 vCPUs.", "r²SCAN single point, 11 runs (55 atoms, 4 k-points, spin-polarised): 71 s to 2.1 min each on 16 vCPUs, summing to 20 min.", "Together these used 6.0 vCPU-hours."]}}